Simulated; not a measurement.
{"formula": "MgAl2O4", "space_group": "Fd-3m", "property": "the electronic and static permittivities, Born charges and optical vibrations at Γ", "method": {"name": "the dielectric response, starting from the crystal as relaxed in HSE06+D3", "program": "our DFT code", "run_in": "HSE06+D3", "as_run": ["Our DFT code calculated the response to a field and the vibrations at Γ by perturbation theory in HSE06+D3, for the relaxed crystal."], "by_quantity": ["birefringence: HSE06+D3, of the electrons alone, at long wavelengths; in size", "refractive index: HSE06+D3, of the electrons alone, at long wavelengths"], "in_general": "Perturbation theory gives the electronic permittivity and, except in most magnets, the Born charges. Where it can't take the ground state's functional, another stands in. Harmonic vibrations give the ions' part. Against measurements, r²SCAN's electronic permittivity was typically 5% off (HSE06's 2%), at worst 31% high or 66% low, and the top frequency 3%. Across 120 crystals, r²SCAN's static permittivity was typically 4% off below 20, and 21% above. Our DFT code gives the electrons' response and force constants. A repeat uses VASP. Our own scripts take slopes where runs give only forces or Berry phases, impose symmetry and sum rules, find the modes, and apply Gonze and Lee's formulas."}, "notes": ["Our DFT code calculated the response to a field and the vibrations at Γ by perturbation theory in HSE06+D3, for the relaxed crystal."], "values": {"electronic_permittivity": 2.86, "static_permittivity": 7.6, "refractive_index": 1.69, "birefringence": 0, "lowest_optical_vibration_at_Γ_in_cm⁻¹": 268, "highest_vibration_at_Γ_without_the_longitudinal_shift_in_cm⁻¹": 794, "highest_vibration_at_Γ_with_the_longitudinal_shift_in_cm⁻¹": 879}, "structure": {"origin_choice": 2, "cell": {"a": 8.015}, "sites": [["Mg", "8a", 0.125, 0.125, 0.125], ["Al", "16d", 0.5, 0.5, 0.5], ["O", "32e", 0.2634, 0.2634, 0.2634]], "relaxed_in": "HSE06+D3", "starting_structure": "a measured one from the Crystallography Open Database"}, "notes_on_the_results": {"notes": ["Electronic permittivity ε∞, with the ions held: 2.86. Well below the gap and above the vibrations, the mean gives a refractive index of 1.690.", "Born charges in e, as means over directions: Mg +2.02, Al +2.79 (principal values +2.52, +2.52 and +3.35), O −1.90.", "Static permittivity, with the ions free and the cell held: 7.61. Of the 4.75 that the ions add to the mean, 3.86 comes from the vibration at 498 cm⁻¹ (kinetic energy 53% Al and 43% O) and 0.55 from that at 701 cm⁻¹ (63% O and 34% Al). The lowest vibration that adds 0.1 or more is at 312 cm⁻¹ (50% Mg, 26% Al and 24% O), and adds 0.30. The polar vibrations' mean frequency, weighted by what each adds and taken over inverse squares, is 489 cm⁻¹.", "Optical vibrations at Γ, without the longitudinal shift, in cm⁻¹: 268 (×3), 312* (×3), 321 (×3), 358 (×3), 408 (×2), 420 (×2), 480 (×3), 498* (×3), 581 (×3), 598* (×3), 622 (×2), 680, 694 (×3), 701* (×3), 777, 794. Those marked * are infrared-active. The lowest one's kinetic energy is 78% Al and 22% O, and the highest one's 100% O. With the field that a long polar wave brings, the highest frequency in any direction is 879 cm⁻¹, and that vibration's kinetic energy is 56% O and 36% Al."]}, "run_times": {"this_calculation": ["Our DFT code, HSE06+D3 DFPT Γ-point phonons with their ground state (14 atoms, 4×4×4 k-mesh): 1.7 min on 16 vCPUs (Intel Xeon).", "Our DFT code, HSE06 single point (14 atoms, 3×3×3 k-mesh): 6 s on 16 vCPUs (Intel Xeon).", "Our DFT code, HSE06 DFPT permittivity and Born charges with their ground state (14 atoms, 3×3×3 k-mesh, 4×4×4 k-mesh for the field's response in a reduced basis, 3×3×3 k-mesh for the exact exchange in that response): 2.0 min on 16 vCPUs (Intel Xeon).", "Together these used 60 vCPU-minutes."]}}